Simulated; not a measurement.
{"formula": "Bi1.5Cr0.5Te3", "space_group": "R-3m", "property": "random alloy", "of": {"alloy": "(Bi1-xCrx)2Te3", "x": 0.25}, "method": {"name": "r²SCAN+rVV10 on a special quasirandom cell of 60 atoms, at 0 K and without the entropy of mixing; the gap is HSE06's without spin–orbit coupling, from that cell's highest filled level to its lowest empty one", "program": "The DFT code, and icet 4.0 for the arrangement", "known_error": "In our tests on 44 magnetic insulators of 3d metals, HSE06 missed the measured gap, mostly an edge of absorption, by 0.7 eV on average, and was usually too wide."}, "notes": ["The gap is that of one small arrangement, whose outermost levels may lie on a few atoms, so it can differ in a larger cell.", "Without a U, r²SCAN's gap in a compound with moments on an open d shell can be several times too narrow, or missing.", "HSE06 can hold up the moments of an open d shell, and open a false gap in a compound that is really a metal, or make a real gap far too wide.", "r²SCAN+rVV10 can choose the wrong magnetic order for an end member, or give one to a crystal that really has none.", "Spin–orbit coupling is left out, which may narrow the gap.", "The distances are means over each shared site's 6 nearest atoms."], "structure": {"cell": {"a": 4.279, "c": 31.137}, "sites": [[{"Bi": 0.75, "Cr": 0.25}, "6c", 0, 0, 0.3968], ["Te", "3a", 0, 0, 0], ["Te", "6c", 0, 0, 0.2177]], "relaxed_in": "r²SCAN+rVV10", "starting_structure": "one between the relaxed Bi2Te3 and Cr2Te3, both begun in the structure of Bi2Te3, which is a measured one from the Crystallography Open Database"}, "values": {"band_gap_eV": 0.57, "mixing_energy_meV_per_atom": 17.6, "interaction_parameter_eV_per_shared_site": 0.235, "formation_energy_eV_per_atom": -0.278, "net_spin_moment_μB_per_atom": 0.3, "mean_sizes_of_spin_moments_in_atomic_spheres_μB": {"Cr": 3.27, "Te": 0.07}, "density_g_per_cm3": 7.29, "volume_Å3_per_atom": 32.91, "volume_above_vegards_law_percent": 1.5, "mean_nearest_neighbour_distances_Å": {"Bi–Te": 3.15, "Cr–Te": 2.83}}, "ground_state": {"method": "r²SCAN+rVV10", "program": "dft", "energy_above_hull_meV_per_atom": 36}, "notes_on_the_results": {"notes": ["Among measured and predicted phases the hull is of another form of Bi2Te3 (R-3m) and Cr2Te3 (P-31c), and lies 18 meV per atom below the end members in this structure, from which the mixing energy is taken.", "The cell's spins were started in the ferromagnetic order that was found for Cr2Te3. No other start was tried, so a lower state may exist, and a real alloy's spins may be disordered. The mixing energy is taken from each end member's own lowest state, which for Bi2Te3 has no moments.", "The structure is the supercell's average, in Bi2Te3's symmetry, and the atoms lie up to 0.44 Å from its sites. A learned potential took the relaxation's first steps, and DFT finished it.", "The formation energy is relative to rhombohedral Bi, antiferromagnetic bcc Cr and trigonal Te."]}, "run_times": {"this_property": ["r²SCAN+rVV10 single point, 3 runs (5 atoms): from 4 s (100 k-points) to 9 s (64 k-points, spin-polarised) on 4 vCPUs, summing to 18 s.", "r²SCAN+rVV10 relaxation, 4 runs (5 atoms): from 3 s (64 k-points, 2 steps) to 19 s (338 k-points, 6 steps) on 4 vCPUs, summing to 34 s.", "r²SCAN+rVV10 single point with band energies, 2 runs (5 atoms, 144 k-points): 6 s (bands at 23 k-points) and 8 s (bands at 94 k-points) on 4 vCPUs (AMD EPYC).", "r²SCAN+rVV10+SOC single point with band energies (5 atoms, 100 k-points, bands at 6 k-points): 7 s on 4 vCPUs (AMD EPYC).", "r²SCAN+rVV10+SOC single point with band energies (5 atoms, 100 k-points, with a search for the band edges over many further k-points): 13 s on 16 vCPUs (AMD EPYC).", "The learned potential PET-OMat, first guess at the structure, which DFT may not use (5 atoms): 7 s on 4 vCPUs (Intel Xeon).", "r²SCAN+rVV10 single point, 11 runs (spin-polarised): from 10 s (5 atoms, 338 k-points, light settings) to 20 s (5 atoms, 392 k-points, light settings) on 4 vCPUs (Intel Xeon), summing to 2.5 min.", "r²SCAN+rVV10 single point, 9 runs (spin-polarised): from 8 s (10 atoms, 196 k-points, light settings) to 9.4 min (60 atoms, 48 k-points) on 16 vCPUs (Intel Xeon), summing to 12 min.", "r²SCAN+rVV10 relaxation, 4 runs (spin-polarised): from 8 s (5 atoms, 432 k-points, 7 steps) to 11 min (60 atoms, 3×3×3 k-mesh, 4 steps) on 16 vCPUs, summing to 12 min.", "r²SCAN+rVV10 relaxation, 2 runs (5 atoms, spin-polarised): 15 s (100 k-points, 6 steps) and 15 s (121 k-points, 3 steps) on 4 vCPUs (Intel Xeon).", "r²SCAN+rVV10 single point with band energies, 7 runs (spin-polarised): from 10 s (5 atoms, 784 k-points, bands at 8 k-points) to 40 min (60 atoms, 48 k-points, bands at 83 k-points) on 16 vCPUs (Intel Xeon), summing to 1.8 h.", "The learned potential PET-OMat, relaxations of the shaken end members, with the choice of their supercell (60 atoms): 16 s on 4 vCPUs (Intel Xeon).", "icet and the learned potential PET-OMat, search for a special quasirandom structure, and its relaxation to start DFT from (60 atoms): 50 s on 4 vCPUs (Intel Xeon).", "r²SCAN+rVV10 relaxation, unconverged (60 atoms, 3×3×3 k-mesh, spin-polarised, 6 steps): 16 min on 16 vCPUs (Intel Xeon).", "HSE06 single point with band energies, 2 runs (60 atoms, 4 k-points, bands at 3 k-points, spin-polarised): 8.8 to 16 min each on 32 vCPUs (Intel Xeon).", "PBEsol+U single point, 6 runs (60 atoms, 2 k-points, spin-polarised): 26 to 45 s each on 16 vCPUs (Intel Xeon), summing to 3.7 min.", "PBEsol+U search for the lowest filling of the orbitals (60 atoms, 2 k-points, spin-polarised, light settings): 71 s on 16 vCPUs (Intel Xeon).", "Together these used 54 vCPU-hours.", "Of these, the runs added for a random alloy's supercell (methods run: r²SCAN+rVV10, a learned potential, HSE06, PBEsol+U) used 54 vCPU-hours.", "A calculation may also rest on runs that weren't added for it.", "Its runs, timed or not, include those on its pure end members."]}}